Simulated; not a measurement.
{"formula": "HfZr2Pd", "space_group": "P4/mmm", "property": "Bader charges", "method": {"name": "r²SCAN, with Bader's analysis of the density", "program": "our DFT code", "known_error": "In our tests on over 100 crystals, our DFT code's and VASP's mean charges of an element differed by 0.01 e in the median, and by about 0.3 e at most, in perchlorates, where our DFT code's match a calculation with all the electrons."}, "notes": ["A Bader charge is not an oxidation state: in a salt it's usually smaller, and in an alloy it also counts how the atoms share the space.", "Our own script averages the atoms' charges, and gives any maximum of the density on a bond between two like atoms of a non-metal or metalloid to those atoms.", "Electrons between the atoms, as in an electride, count as an atom's unless the density has a maximum there.", "The values leave out spin–orbit coupling."], "values": {"mean_charges_e": {"Hf": 0.04, "Zr": 0.8, "Pd": -1.46}, "mean_basin_volumes_Å3": {"Hf": 22.0, "Zr": 18.0, "Pd": 22.9}, "electrons_outside_the_atoms_per_formula_unit": 0.17}, "structure": {"cell": {"a": 3.276, "c": 7.626}, "sites": [["Hf", "1a", 0, 0, 0], ["Zr", "2h", 0.5, 0.5, 0.2716], ["Pd", "1b", 0, 0, 0.5]], "relaxed_in": "r²SCAN", "starting_structure": "a calculated one from the Alexandria database"}, "ground_state": {"method": "r²SCAN", "program": "our DFT code", "energy_above_hull_meV_per_atom": 33, "magnetic_order": "none"}, "notes_on_the_results": {"notes": ["The density has maxima away from the nuclei, whose 0.17 electrons per formula unit belong to no atom."]}, "run_times": {"this_property": ["Our DFT code, r²SCAN single point with Bader charges (4 atoms, 2,400 k-points): 29 s on 4 vCPUs (AMD EPYC)."]}}